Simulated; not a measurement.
{"formula": "CsCdAuS2", "space_group": "Cmme", "property": "relaxed structure and ground state", "method": {"name": "r²SCAN-L", "program": "VASP 6.6.1", "in_general": "The crystal is relaxed with density functional theory in VASP, a plane-wave PAW code, using r²SCAN-L, a meta-GGA functional that takes the density's Laplacian in place of the orbitals' kinetic energy, with spin. DFT starts from a learned potential's guess (PET-MAD or PET-OMat) where that lies near the starting structure, and from the starting structure too where the guess goes far. A few collinear magnetic orders are tried wherever a moment survives, and the relaxation keeps the starting symmetry unless such an order lowers it. All this is at 0 K, for perfectly ordered crystals, without zero-point energy, spin–orbit coupling, a Hubbard U or long-range dispersion forces. VASP gives the energies, forces and stresses, and our own optimiser moves the atoms and the cell, with the stress corrected for the finite cutoff. With moments it converges badly in VASP at these settings. In our tests on 16 small magnets a tenth of its runs failed, and only four crystals had a result after four or more hours on 16 CPUs. Four elements that it doesn't take here converged in it to energies that seem too low by over 0.1 eV per atom, and a compound could do the same.", "caveats": ["In our tests this functional took one or more elements, which it isn't run on, to energies that seem too low by over 0.1 eV per atom. A compound could do the same."]}, "structure": {"cell": {"a": 6.685, "b": 14.111, "c": 6.108}, "sites": [["Cs", "4g", 0, 0.25, 0.2707], ["Cd", "4a", 0.25, 0, 0], ["Au", "4d", 0, 0, 0.5], ["S", "8m", 0, 0.1085, 0.7903]], "relaxed_in": "r²SCAN-L", "starting_structure": "a measured one from the Crystallography Open Database", "before_relaxation": {"space_group": "Cmme", "cell": {"a": 6.583, "b": 14.055, "c": 6.037}, "sites": [["Cs", "4g", 0, 0.25, 0.2719], ["Cd", "4a", 0.25, 0, 0], ["Au", "4d", 0, 0, 0.5], ["S", "8m", 0, 0.1087, 0.7881]]}}, "values": {"volume_Å3_per_atom": 28.81, "density_g_per_cm3": 5.84, "formation_energy_eV_per_atom": -0.867, "band_gap_eV": 2.41, "least_direct_gap_eV": 2.68, "magnetic_order": "none"}, "measured": ["Measured at an unlisted temperature: a = 6.583 Å, b = 14.055 Å and c = 6.037 Å (Chemistry - A European Journal, 1998; COD 1510375). The relaxed volume is 3.1% larger. In the measured cell, the relaxed fractional coordinates put every atom within 0.02 Å of its measured place."], "notes_on_the_results": {"notes": ["Relaxed CsCdAuS₂: space group Cmme, 10 atoms in the primitive cell, 28.81 Å³ per atom, 5.84 g/cm³", "Neighbours: Cs has 8 S (2 at 3.55, 2 at 3.75 and 4 at 3.91 Å) and 2 Au at 3.80 Å [CsS₈ cube]. Cd has 4 S at 2.60 Å [CdS₄ tetrahedron, angles 100 to 121°]. Au has 2 S at 2.34 Å (180° apart). S has 1 Au at 2.34 Å, 2 Cd at 2.60 Å and 4 Cs (1 at 3.55, 1 at 3.75 and 2 at 3.91 Å). The shortest Cd–Cd distance is 3.34 Å, Au–Au 3.34 Å and Cd–Au 3.48 Å.", "Formation energy: −0.867 eV per atom, from bcc Cs (space group Im-3m), hcp Cd (space group P6_3/mmc), fcc Au (space group Fm-3m) and orthorhombic S₈ (space group Fddd).", "Magnetism: no moments survive from a start with parallel spins.", "Band gap (r²SCAN-L): 2.41 eV, indirect, from the zone-boundary point k = (0, 1, 0.5) to a point near k = (0, 0, 0.07). The least direct gap is 2.68 eV, at a point near k = (0, 0, 0.07). Here k is in the reciprocal axes of the conventional cell."]}, "run_times": {"this_calculation": ["VASP, r²SCAN-L single point (10 atoms, 16 k-points, spin-polarised, light settings): 2.9 min on 4 vCPUs (Intel Xeon).", "VASP, r²SCAN-L single point (10 atoms, 96 k-points): 3.0 min on 16 vCPUs (AMD EPYC).", "The learned potential PET-OMat, finite-difference Hessian to precondition DFT's relaxation (10 atoms): 7 s on 4 vCPUs (Intel Xeon).", "VASP, r²SCAN-L relaxation (10 atoms, 16 k-points, 3 steps): 2.6 min on 16 vCPUs (AMD EPYC).", "VASP, r²SCAN-L single point with band energies (10 atoms, 36 k-points, bands at 85 k-points): 3.9 min on 16 vCPUs (AMD EPYC).", "Together these used 2.7 vCPU-hours."]}}